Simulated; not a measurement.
{"formula": "Rb3Er(PO4)2", "space_group": "P-3m1", "property": "orbital make-up of the electronic states", "method": {"name": "r²SCAN, with Löwdin's projections of the states", "program": "our DFT code", "known_error": "In our tests on 61 crystals, our DFT code and VASP agreed within 0.05 eV on a centre and 1 point on a share nine times in ten, but another choice of orbitals often changes a share by 10 to 60% of itself, and typically moves a centre by 0.1 eV, or by 0.3 for an early metal's d and 0.7 for a metal's p."}, "notes": ["Our DFT code projects the states on free atoms' orbitals, made orthogonal by Löwdin's method, and our own script averages over energy, so counts and shares are approximate.", "A shell's centre is the mean energy of the middle 80% of its filled states, over all its element's atoms, and its marks are the means around their 10% and 90% points. Its count includes its share of the bonds, so a formally empty shell has one too.", "What a shell has below the lowest energy that is counted, as in the 2s bands of N, O and F, is left out, so its count can be short.", "Energies are from the valence-band top, and states are counted down to −12 eV, or −17 for Rb 4p. A shell may have gaps between its marks, so its centre is a mean and needn't be a level. Weight in a distant band can pull a mark far out, and the centre too.", "The shares of the highest filled and the lowest empty state are means over any states that are degenerate with them. Those within 0.3 eV can differ, since a flatter band nearby can outweigh that state.", "The d shell of Er is wide enough to take in part of the neighbours' states, so its weight in the filled states can be too high.", "These states are calculated without spin–orbit coupling, which would split Rb 4p.", "The remaining notes are on the crystal's structure and ground state.", "Er is calculated as trivalent, with its 4f electrons held in the core, so their moment and levels are left out. Its PAW file is pslibrary's, regenerated with an added f projector that was set by agreement with VASP.", "The gap in r²SCAN is usually too narrow, but the 4f levels that are left out, above all Pr's and Tb's, can really lie inside a wide gap, and make the real one narrower still."], "caution": "Some of these results are doubtful; see the notes after them.", "structure": {"cell": {"a": 5.669, "c": 8.073}, "sites": [["Rb", "1a", 0, 0, 0], ["Rb", "2d", "1/3", "2/3", 0.2485], ["Er", "1b", 0, 0, 0.5], ["P", "2d", "1/3", "2/3", 0.7241], ["O", "2d", "1/3", "2/3", 0.9116], ["O", "6i", 0.1848, 0.8152, 0.6577]], "relaxed_in": "r²SCAN", "starting_structure": "a calculated one from the Open Quantum Materials Database"}, "values": {"filled_shells": {"Rb 4p": {"electrons_per_atom": 6.0, "centre_eV": -9.05, "lower_mark_eV": -9.5, "upper_mark_eV": -8.6}, "Er 5d": {"electrons_per_atom": 1.3, "centre_eV": -3.73, "lower_mark_eV": -7.6, "upper_mark_eV": -1.0}, "P 3p": {"electrons_per_atom": 1.1, "centre_eV": -4.68, "lower_mark_eV": -6.0, "upper_mark_eV": -2.6}, "O 2p": {"electrons_per_atom": 5.1, "centre_eV": -2.38, "lower_mark_eV": -5.7, "upper_mark_eV": -0.3}}, "shares_within_0.3_eV_of_the_valence_band_top_percent": {"O 2p": 98, "the rest": 1}, "shares_within_0.3_eV_of_the_conduction_band_bottom_percent": {"Er 5d": 2, "O 2p": 2, "P 3p": 1, "the rest": 95}, "shares_of_the_highest_filled_state_percent": {"O 2p": 98, "the rest": 1}, "shares_of_the_lowest_empty_state_percent": {"Er 5d": 2, "P 3p": 1, "the rest": 97}}, "ground_state": {"method": "r²SCAN", "program": "our DFT code", "energy_above_hull_meV_per_atom": 0, "magnetic_order_without_4f_moments": "none"}, "notes_on_the_results": {"notes": ["The highest energy at which Rb 4p holds most of the states is −8.69 eV, and the next band begins 0.80 eV above that.", "The rest of the states lies in shells that aren't named, such as most elements' outer s, or in no orbital, as between the atoms. At the conduction-band bottom it is so large that the named shells are a poor description. Most metals' empty p shells aren't projected on, so their neighbours' counts and shares take in part of that weight."]}, "run_times": {"this_property": ["Our DFT code, r²SCAN single point with density of states (14 atoms, 75 k-points, 847-point k-mesh for the density of states): 12 s on 16 vCPUs (AMD EPYC)."]}}